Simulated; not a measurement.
{"formula": "Si", "space_group": "Fd-3m", "property": "the gap in a hybrid made for molecules, with unscreened exchange at long range", "method": {"name": "a long-range corrected hybrid, starting from the crystal as relaxed in r²SCAN", "program": "dft", "settings": {"hybrid": "LC-wPBE"}, "run_in": "LC-ωPBE", "as_run": ["The DFT code calculated the crystal as relaxed in r²SCAN, with no atom moved, in LC-ωPBE, which has no exact exchange at short range and 100% at long range, on PBE."], "in_general": "CAM-B3LYP (Yanai et al., 2004) and LC-ωPBE (Vydrov and Scuseria, 2006) lack a crystal's screening. Spin–orbit coupling and zero-point motion are left out. Allowing for those, in our tests CAM-B3LYP's gaps were 1 to 3 eV too wide in semiconductors and main-group oxides, and LC-ωPBE's 4 to 5, reaching 5 and 7 with partly filled d shells. CAM-B3LYP was within about 1 eV in alkali halides and alkaline-earth fluorides. The DFT code gives the levels and the moments. Our own scripts find the band edges, taking levels between the k-mesh's points from a like hybrid of shorter range."}, "notes": ["The DFT code calculated the crystal as relaxed in r²SCAN, with no atom moved, in LC-ωPBE, which has no exact exchange at short range and 100% at long range, on PBE."], "values": {"band_gap_by_LC-ωPBE_in_eV": 5.28}, "structure": {"origin_choice": 2, "cell": {"a": 5.444}, "sites": [["Si", "8a", 0.125, 0.125, 0.125]], "relaxed_in": "r²SCAN", "starting_structure": "a measured one from the Crystallography Open Database"}, "notes_on_the_results": {"notes": ["Band gap (LC-ωPBE): 5.28 eV, indirect, from Γ to a point near k = (0.86, 0, 0). The least direct gap is 7.75 eV, at Γ. r²SCAN's own gap is 0.77 eV, and its least direct gap is 2.74 eV. Here k is in the reciprocal axes of the conventional cell."]}, "run_times": {"this_calculation": ["LC-ωPBE single point (2 atoms, 7×7×7 k-mesh): 8 s on 16 vCPUs (Intel Xeon).", "The DFT code, double-range-separated hybrid single point with band energies (2 atoms, 7×7×7 k-mesh, bands at 3 k-points): 7 s on 16 vCPUs (Intel Xeon).", "Together these used 4.0 vCPU-minutes."]}}